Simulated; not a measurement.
{"formula": "NiTeS", "space_group": "Pmn2_1", "property": "orbital make-up of the electronic states", "method": {"name": "r²SCAN, with Löwdin's projections of the states", "program": "our DFT code", "known_error": "In our tests on 61 crystals, our DFT code and VASP agreed within 0.05 eV on a centre and 1 point on a share nine times in ten, but another choice of orbitals often changes a share by 10 to 60% of itself, and typically moves a centre by 0.1 eV, or by 0.3 for an early metal's d and 0.7 for a metal's p."}, "notes": ["Our DFT code projects the states on free atoms' orbitals, made orthogonal by Löwdin's method, and our own script averages over energy, so counts and shares are approximate.", "A shell's centre is the mean energy of the middle 80% of its filled states, over all its element's atoms, and its marks are the means around their 10% and 90% points. Its count includes its share of the bonds, so a formally empty shell has one too.", "Energies are from the valence-band top, and states are counted down to −12 eV, or −17 for Te 5s, Te 5p and S 3p. A shell may have gaps between its marks, so its centre is a mean and needn't be a level. Weight in a distant band can pull a mark far out, and the centre too.", "The shares of the highest filled and the lowest empty state are means over any states that are degenerate with them. Those within 0.3 eV can differ, since a flatter band nearby can outweigh that state.", "The rest of the states lies in shells that aren't named, such as most elements' outer s, or in no orbital, as between the atoms. Most metals' empty p shells aren't projected on, so their neighbours' counts and shares take in part of that weight.", "These states are calculated without spin–orbit coupling, which would split Te 5p.", "The remaining notes are on the crystal's structure and ground state.", "A non-collinear magnetic order, of which none was calculated, may be lower.", "r²SCAN's large moments can open a gap in a chalcogenide or pnictide of Fe, Co or Ni that is really a metal, as FeSe is, though a real gap may also be over twice as wide.", "r²SCAN can choose the wrong magnetic order, or give one to a crystal that really has none."], "caution": "The crystal's structure or ground state is in some doubt; see the notes after the results.", "structure": {"cell": {"a": 3.787, "b": 5.052, "c": 6.106}, "sites": [["Ni", "2a", 0, 0.2177, 0], ["Te", "2a", 0, 0.4459, 0.3837], ["S", "2a", 0, 0.0524, 0.6228]], "relaxed_in": "r²SCAN", "starting_structure": "a calculated one from the Alexandria database"}, "values": {"filled_shells": {"Ni 3d": {"electrons_per_atom": 8.7, "centre_eV": -2.81, "lower_mark_eV": -4.7, "upper_mark_eV": -1.5}, "Te 5s": {"electrons_per_atom": 1.9, "centre_eV": -12.17, "lower_mark_eV": -15.0, "upper_mark_eV": -7.4}, "Te 5p": {"electrons_per_atom": 4.1, "centre_eV": -4.21, "lower_mark_eV": -7.7, "upper_mark_eV": -1.1}, "S 3p": {"electrons_per_atom": 4.6, "centre_eV": -4.53, "lower_mark_eV": -7.0, "upper_mark_eV": -1.8}}, "shares_within_0.3_eV_of_the_valence_band_top_percent": {"Ni 3d": 36, "Te 5p": 34, "S 3p": 23, "Te 5s": 2, "the rest": 5}, "shares_within_0.3_eV_of_the_conduction_band_bottom_percent": {"Ni 3d": 57, "Te 5p": 22, "S 3p": 13, "Te 5s": 2, "the rest": 6}, "shares_of_the_highest_filled_state_percent": {"Te 5p": 36, "S 3p": 29, "Ni 3d": 28, "Te 5s": 2, "the rest": 6}, "shares_of_the_lowest_empty_state_percent": {"Ni 3d": 59, "Te 5p": 19, "S 3p": 13, "Te 5s": 2, "the rest": 7}}, "ground_state": {"method": "r²SCAN", "program": "our DFT code", "energy_above_hull_meV_per_atom": 112, "magnetic_order": "antiferromagnetic"}, "notes_on_the_results": {"notes": ["The remaining notes are on the crystal's structure and ground state.", "In its magnetic order, a distortion strains the crystal by up to 0.8% and shifts atoms by up to 0.06 Å, which is averaged out in the structure that is given."]}, "run_times": {"this_property": ["Our DFT code, r²SCAN single point with density of states (12 atoms, 120 k-points, 792-point k-mesh for the density of states, spin-polarised): 48 s on 16 vCPUs (AMD EPYC)."]}}